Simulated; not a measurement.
{"film": "amorphous In–Zn oxide (In:Zn = 5:1)", "defect": "none", "method": "Plane-wave PAW DFT in VASP 6.6.1, with the potentials In_d, Ga_d_GW, Zn, O and H, at 450 eV, in a periodic amorphous cell of about 72 metal atoms, made self-consistent at the one k-point (¼, ¼, ¼). Each run begins with a rough one in PBEsol, which in a charged cell gives a BRMIX warning, as it starts from neutral atoms. Every run is a single point at a structure that r²SCAN relaxed in our DFT code, in a cell that a learned potential had quenched. The O K edge is the absorption of X-rays by one O's 1s electron, in the dipole approximation, as the mean of three polarisations. The cell is made self-consistent, without spin, with a whole 1s electron or half of one taken from that O and from the cell, in the meta-GGA r²SCAN or LAK. With that density held, the empty levels are found at four special k-points. A line's energy is its level, plus the cost in total energy of the whole hole in the same functional, plus one constant for each method, which puts crystalline ZnO's highest peak at 537.6 eV, the median of seven published spectra, which span 1.1 eV. Lines are Gaussians, 1 eV wide at half height, and there are no vibrations or excitations of a second electron. Everything is for 528 to 548 eV. The edge is where the cross-section first reaches 0.25 Mb, the mean energy is weighted by it, and a peak is a maximum that stands out by 3% of the highest. An initial-state shift is the depth of r²SCAN's 1s level with no hole, less the mean in the perfect cell. The O were drawn at random. In, Ga and Zn count as bonded to O within 2.65, 2.35 and 2.5 Å, and to H within 2.45, 2.2 and 2.25, and H to O within 1.3.", "film's_making": "The film is modelled by 7 cubic, periodic and stoichiometric cells of 174 atoms, with no surface and no hydrogen of their own. A learned potential cooled each from a melt, at 30 K/ps from 1,900 to 700 K, at no pressure. Most compositions were cooled more slowly, but those like this one then tend to crystallise. 1 more of this film's cells was dropped for beginning to crystallise. r²SCAN relaxed the cells to zero pressure, though a cube keeps a shear stress of about 1 GPa, and aged them: it put a vacancy (neutral, and +2) or a proton at each O, or a hydride beside each metal atom, relaxed, undid that and relaxed again, and kept any form that was over 0.04 eV lower with no O–O or metal–metal bond. A wider search can still find lower ones. A sputtered or ALD film isn't made so, and its structure may differ.", "known_errors": "At three sites in r²SCAN with a whole hole, a 3×3×3 mesh in place of the four k-points changed the cross-section by 1% on average, and moved the edge and peaks by at most 0.1 eV, though a faint peak can come or go. No larger cell was tried, and no second code has repeated a spectrum.", "lab_check": "Six measured peaks of crystalline β-Ga₂O₃, In₂O₃ and Mg(OH)₂ were compared with our nearest ones. On the scale that we had fixed beforehand, from the highest peaks of ZnO and MgO, r²SCAN's with a whole hole were 1.0 eV off on average, or 30% of the peaks' spacing, which misses our bar of 15%. That matched different peaks of MgO, so after seeing the spectra we set the scale here on ZnO alone. On it the miss is 0.5 eV (15%) with a whole hole in either functional, which is no fresh test. Half a hole does as well on the oxides, but gives no separate first peak in the hydroxide. The heights weren't checked, and we found no measured spectrum of a film like these or of a defect.", "series": "O K edges: perfect cells of amorphous In–Zn oxide (In:Zn = 5:1)", "cell": {"name": "cell 4", "atoms": "In60 Zn12 O102", "side_Å": 13.25, "film's_density_g/cm³": 6.63}, "atoms": [{"O": "atom 81", "neighbours_(and_how_many_O_each_metal_has)": "In at 2.12 Å (6 O), In at 2.19 Å (5 O), In at 2.27 Å (6 O)", "initial-state_shift_in_r²SCAN_eV": -0.65, "cross-section_in_Mb_at_every_0.5_eV_from_528_eV": {"r²SCAN, whole hole": "0.00 0.00 0.01 0.02 0.07 0.17 0.33 0.57 0.80 0.92 0.85 0.65 0.53 0.49 0.48 0.53 0.55 0.61 0.73 0.92 1.02 0.92 0.71 0.51 0.42 0.37 0.31 0.25 0.24 0.26 0.26 0.26 0.25 0.24 0.25 0.28 0.33 0.37 0.38 0.38 0.39"}, "peaks_in_eV_(and_Mb)": {"r²SCAN, whole hole": "532.6 (0.92), 538.0 (1.02)", "r²SCAN, half a hole": "532.6 (1.01), 538.2 (1.27)", "LAK, whole hole": "532.5 (0.86), 537.9 (0.98), 542.6 (0.28)"}, "edge_eV": {"r²SCAN, whole hole": 530.79, "r²SCAN, half a hole": 530.52, "LAK, whole hole": 530.73}, "mean_energy_eV": {"r²SCAN, whole hole": 537.84, "r²SCAN, half a hole": 537.84, "LAK, whole hole": 537.82}}, {"O": "atom 87", "neighbours_(and_how_many_O_each_metal_has)": "In at 2.10 Å (5 O), In at 2.12 Å (5 O), In at 2.18 Å (6 O), In at 2.54 Å (6 O)", "initial-state_shift_in_r²SCAN_eV": -0.22, "cross-section_in_Mb_at_every_0.5_eV_from_528_eV": {"r²SCAN, whole hole": "0.00 0.00 0.00 0.00 0.01 0.05 0.13 0.30 0.56 0.87 1.12 1.16 0.88 0.56 0.47 0.43 0.42 0.51 0.66 0.64 0.58 0.64 0.66 0.64 0.61 0.59 0.57 0.54 0.48 0.40 0.33 0.31 0.31 0.32 0.33 0.33 0.33 0.33 0.32 0.33 0.36"}, "peaks_in_eV_(and_Mb)": {"r²SCAN, whole hole": "533.3 (1.18), 537.2 (0.68), 538.9 (0.66)", "r²SCAN, half a hole": "533.3 (1.36), 536.9 (0.75), 538.9 (0.83), 541.1 (0.72)", "LAK, whole hole": "533.2 (1.10), 537.2 (0.65), 539.1 (0.66)"}, "edge_eV": {"r²SCAN, whole hole": 531.39, "r²SCAN, half a hole": 531.21, "LAK, whole hole": 531.3}, "mean_energy_eV": {"r²SCAN, whole hole": 538.26, "r²SCAN, half a hole": 538.33, "LAK, whole hole": 538.25}}, {"O": "atom 104", "neighbours_(and_how_many_O_each_metal_has)": "Zn at 2.02 Å (5 O), In at 2.14 Å (6 O), In at 2.24 Å (5 O), In at 2.29 Å (5 O)", "initial-state_shift_in_r²SCAN_eV": 0.46, "cross-section_in_Mb_at_every_0.5_eV_from_528_eV": {"r²SCAN, whole hole": "0.00 0.00 0.00 0.00 0.01 0.02 0.07 0.20 0.47 0.87 1.21 1.27 1.15 0.92 0.63 0.54 0.53 0.53 0.59 0.64 0.60 0.56 0.54 0.51 0.45 0.40 0.39 0.42 0.43 0.40 0.40 0.40 0.37 0.37 0.35 0.34 0.34 0.34 0.34 0.36 0.37"}, "peaks_in_eV_(and_Mb)": {"r²SCAN, whole hole": "533.3 (1.28), 537.5 (0.64), 541.9 (0.43)", "r²SCAN, half a hole": "533.5 (1.32), 537.4 (0.77), 541.5 (0.54)", "LAK, whole hole": "533.3 (1.28), 537.5 (0.61), 542.0 (0.42)"}, "edge_eV": {"r²SCAN, whole hole": 531.62, "r²SCAN, half a hole": 531.46, "LAK, whole hole": 531.57}, "mean_energy_eV": {"r²SCAN, whole hole": 538.12, "r²SCAN, half a hole": 538.18, "LAK, whole hole": 538.1}}, {"O": "atom 153", "neighbours_(and_how_many_O_each_metal_has)": "Zn at 2.03 Å (4 O), In at 2.15 Å (6 O), In at 2.15 Å (6 O), In at 2.39 Å (6 O)", "initial-state_shift_in_r²SCAN_eV": -0.15, "cross-section_in_Mb_at_every_0.5_eV_from_528_eV": {"r²SCAN, whole hole": "0.00 0.00 0.00 0.01 0.03 0.07 0.15 0.31 0.58 0.84 0.92 0.76 0.62 0.59 0.63 0.64 0.68 0.77 0.89 0.89 0.75 0.67 0.69 0.70 0.63 0.52 0.44 0.41 0.35 0.31 0.30 0.30 0.29 0.26 0.25 0.26 0.25 0.27 0.31 0.35 0.38"}, "peaks_in_eV_(and_Mb)": {"r²SCAN, whole hole": "532.9 (0.93), 537.2 (0.91), 539.3 (0.70)", "r²SCAN, half a hole": "532.8 (0.94), 537.1 (1.05), 539.3 (0.94)", "LAK, whole hole": "532.9 (0.90), 537.2 (0.86)"}, "edge_eV": {"r²SCAN, whole hole": 531.35, "r²SCAN, half a hole": 531.14, "LAK, whole hole": 531.32}, "mean_energy_eV": {"r²SCAN, whole hole": 538.06, "r²SCAN, half a hole": 538.19, "LAK, whole hole": 538.05}}, {"O": "atom 85", "neighbours_(and_how_many_O_each_metal_has)": "In at 2.07 Å (5 O), In at 2.10 Å (5 O), In at 2.12 Å (6 O), Zn at 2.19 Å (4 O)", "initial-state_shift_in_r²SCAN_eV": 0.26, "cross-section_in_Mb_at_every_0.5_eV_from_528_eV": {"r²SCAN, whole hole": "0.00 0.00 0.00 0.00 0.01 0.03 0.08 0.17 0.31 0.48 0.76 1.06 1.06 0.91 0.81 0.74 0.68 0.67 0.64 0.58 0.54 0.54 0.57 0.57 0.55 0.56 0.55 0.50 0.49 0.47 0.43 0.37 0.32 0.34 0.39 0.38 0.37 0.37 0.38 0.40 0.42"}, "peaks_in_eV_(and_Mb)": {"r²SCAN, whole hole": "533.7 (1.10), 539.3 (0.58)", "r²SCAN, half a hole": "533.8 (1.01), 540.2 (0.69), 544.8 (0.46)", "LAK, whole hole": "533.7 (1.09), 539.3 (0.55)"}, "edge_eV": {"r²SCAN, whole hole": 531.81, "r²SCAN, half a hole": 531.67, "LAK, whole hole": 531.79}, "mean_energy_eV": {"r²SCAN, whole hole": 538.61, "r²SCAN, half a hole": 538.76, "LAK, whole hole": 538.58}}, {"O": "atom 116", "neighbours_(and_how_many_O_each_metal_has)": "In at 2.05 Å (5 O), In at 2.08 Å (5 O), In at 2.09 Å (5 O)", "initial-state_shift_in_r²SCAN_eV": 0.06, "cross-section_in_Mb_at_every_0.5_eV_from_528_eV": {"r²SCAN, whole hole": "0.00 0.00 0.00 0.00 0.01 0.03 0.10 0.24 0.49 0.81 0.91 0.84 0.85 0.78 0.70 0.83 0.91 0.78 0.65 0.58 0.56 0.57 0.52 0.44 0.42 0.43 0.40 0.34 0.31 0.29 0.28 0.31 0.34 0.36 0.37 0.36 0.36 0.37 0.39 0.37 0.37"}, "peaks_in_eV_(and_Mb)": {"r²SCAN, whole hole": "532.9 (0.91), 535.9 (0.91)", "r²SCAN, half a hole": "533.8 (0.95), 535.8 (1.13), 544.5 (0.41)", "LAK, whole hole": "532.7 (0.92), 535.8 (0.88)"}, "edge_eV": {"r²SCAN, whole hole": 531.53, "r²SCAN, half a hole": 531.44, "LAK, whole hole": 531.41}, "mean_energy_eV": {"r²SCAN, whole hole": 538.21, "r²SCAN, half a hole": 538.32, "LAK, whole hole": 538.12}}, {"O": "atom 83", "neighbours_(and_how_many_O_each_metal_has)": "In at 2.10 Å (5 O), In at 2.17 Å (6 O), In at 2.24 Å (6 O), In at 2.26 Å (6 O)", "initial-state_shift_in_r²SCAN_eV": 0.0, "cross-section_in_Mb_at_every_0.5_eV_from_528_eV": {"r²SCAN, whole hole": "0.00 0.00 0.00 0.00 0.01 0.04 0.11 0.25 0.44 0.72 1.03 1.12 0.87 0.58 0.51 0.55 0.58 0.58 0.54 0.59 0.74 0.91 0.91 0.73 0.57 0.47 0.46 0.49 0.45 0.39 0.37 0.36 0.33 0.29 0.28 0.30 0.29 0.28 0.27 0.27 0.30"}, "peaks_in_eV_(and_Mb)": {"r²SCAN, whole hole": "533.4 (1.13), 536.2 (0.58), 538.7 (0.94), 541.5 (0.49)", "r²SCAN, half a hole": "533.3 (1.20), 538.7 (1.09), 541.1 (0.66)", "LAK, whole hole": "533.4 (1.10), 535.8 (0.58), 538.7 (0.89), 541.5 (0.47)"}, "edge_eV": {"r²SCAN, whole hole": 531.49, "r²SCAN, half a hole": 531.31, "LAK, whole hole": 531.42}, "mean_energy_eV": {"r²SCAN, whole hole": 538.22, "r²SCAN, half a hole": 538.33, "LAK, whole hole": 538.2}}, {"O": "atom 100", "neighbours_(and_how_many_O_each_metal_has)": "In at 2.16 Å (5 O), In at 2.21 Å (6 O), In at 2.27 Å (6 O), In at 2.29 Å (6 O)", "initial-state_shift_in_r²SCAN_eV": 0.1, "cross-section_in_Mb_at_every_0.5_eV_from_528_eV": {"r²SCAN, whole hole": "0.00 0.00 0.00 0.00 0.01 0.04 0.12 0.25 0.47 0.82 1.05 1.11 1.01 0.83 0.67 0.55 0.53 0.61 0.70 0.74 0.74 0.69 0.57 0.48 0.43 0.41 0.39 0.35 0.33 0.32 0.33 0.36 0.36 0.33 0.30 0.28 0.27 0.29 0.31 0.35 0.41"}, "peaks_in_eV_(and_Mb)": {"r²SCAN, whole hole": "533.4 (1.11), 537.6 (0.74), 543.8 (0.36)", "r²SCAN, half a hole": "533.8 (1.20), 537.9 (0.92)", "LAK, whole hole": "533.5 (1.09), 537.4 (0.69)"}, "edge_eV": {"r²SCAN, whole hole": 531.5, "r²SCAN, half a hole": 531.33, "LAK, whole hole": 531.47}, "mean_energy_eV": {"r²SCAN, whole hole": 538.0, "r²SCAN, half a hole": 538.04, "LAK, whole hole": 537.98}}], "mean_spectrum_of_those_atoms": {"cross-section_in_Mb_at_every_0.5_eV_from_528_eV": {"r²SCAN, whole hole": "0.00 0.00 0.00 0.00 0.02 0.06 0.14 0.29 0.51 0.79 0.98 1.00 0.87 0.71 0.61 0.60 0.61 0.63 0.68 0.70 0.69 0.69 0.65 0.57 0.51 0.47 0.44 0.41 0.39 0.36 0.34 0.33 0.32 0.32 0.32 0.32 0.32 0.33 0.34 0.35 0.38", "r²SCAN, half a hole": "0.00 0.00 0.01 0.02 0.05 0.11 0.20 0.33 0.53 0.77 0.98 1.06 0.95 0.83 0.75 0.72 0.73 0.77 0.81 0.83 0.86 0.87 0.82 0.72 0.65 0.60 0.56 0.53 0.48 0.44 0.42 0.40 0.38 0.37 0.37 0.36 0.36 0.36 0.37 0.39 0.41", "LAK, whole hole": "0.00 0.00 0.00 0.01 0.02 0.06 0.15 0.31 0.53 0.79 0.96 0.97 0.86 0.70 0.61 0.59 0.59 0.60 0.64 0.66 0.65 0.65 0.61 0.55 0.49 0.45 0.42 0.40 0.38 0.36 0.34 0.33 0.32 0.31 0.31 0.31 0.31 0.32 0.33 0.35 0.37"}, "peaks_in_eV_(and_Mb)": {"r²SCAN, whole hole": "533.3 (1.01), 537.5 (0.70)", "r²SCAN, half a hole": "533.4 (1.06), 538.4 (0.87)", "LAK, whole hole": "533.3 (0.98), 537.4 (0.66)"}, "edge_eV": {"r²SCAN, whole hole": 531.4, "r²SCAN, half a hole": 531.22, "LAK, whole hole": 531.35}, "mean_energy_eV": {"r²SCAN, whole hole": 538.17, "r²SCAN, half a hole": 538.25, "LAK, whole hole": 538.14}}, "run_times": ["r²SCAN ground state, with core levels and field gradients, in VASP (174 atoms): 573 s on 16 vCPUs (Intel Xeon).", "r²SCAN single point with a core hole, and its absorption at that density, in VASP, 8 runs (174 atoms): 1,797 to 2,739 s each on 16 vCPUs (AMD EPYC, Intel Xeon).", "r²SCAN single point with half a core hole, and its absorption at that density, in VASP, 8 runs (174 atoms): 1,453 to 2,590 s each on 16 vCPUs (AMD EPYC, Intel Xeon).", "LAK single point with a core hole, and its absorption at that density, in VASP, 8 runs (174 atoms): 1,798 to 2,930 s each on 16 vCPUs (AMD EPYC, Intel Xeon).", "LAK ground state, with core levels and field gradients, in VASP (174 atoms): 756 s on 16 vCPUs (Intel Xeon)."]}